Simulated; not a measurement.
{"series": "Responses to fields and strains: Fluorite oxides with 4 Tb on cation sites and 2 anion vacancies, in a cell of 32 formula units, stress-free", "what_changes": "the host", "about": "These values are gathered from the members' own records, and the series may have further members that aren't given here. A pair of members is compared in the methods that have both. The methods disagree on it if two put it in opposite orders, each by more than any stated margin, and it's otherwise too close to tell if one is within that margin. Signs are counted likewise. A percentage is null where the mean size is within the margin. Agreement between methods doesn't show that they're right.", "quantities": [{"quantity": "the polar phase's mean static permittivity", "methods_and_checks": ["DFT, for one domain at 0 K, from structures that the learned potential PET-MAD proposed. Each functional has its own relaxations. Against measurements, the static permittivity of stress-free cells in r²SCAN+rVV10 had errors of −31 to +145% (8 values) in HfO2 and its alloys and −11 to +27% (6 values) in ZrO2 and its alloys."], "members": [{"member": "Hf0.5Zr0.5O2", "r²SCAN+rVV10": 24.2, "r²SCAN": 24.8, "PBEsol": 25.8, "LDA": 24.8, "HSE06": 24.1}, {"member": "HfO2", "r²SCAN+rVV10": 22.1, "r²SCAN": 22.4, "PBEsol": 23.6, "LDA": 22.6, "HSE06": 21.8}, {"member": "ZrO2", "note": "Its own record lists a doubt. Of two searches for the stress-free polar phase, before any neutral vacancy was added, the less distorted cell was kept, which lay 16% of the way to another phase or variant. The other, at 28%, was 18 meV per formula unit lower in r²SCAN+rVV10.", "r²SCAN+rVV10": 26.4, "r²SCAN": 26.7, "PBEsol": 27.3, "LDA": 29.4, "HSE06": 25.5}], "agreement": {"margin": 0.3, "all methods": {"on_each_member's_sign": {"agree": 3, "disagree": 0}, "on_each_pair's_order": {"agree": 3, "disagree": 0}}, "r²SCAN against r²SCAN+rVV10": {"on_each_member's_sign": {"agree": 3, "disagree": 0}, "on_each_pair's_order": {"agree": 3, "disagree": 0}, "mean_difference": 0.4, "mean_absolute_difference_as_percent_of_the_mean_size": 1.7, "mean_absolute_difference_in_changes_between_members_as_percent_of_their_mean_size": 7.0}, "PBEsol against r²SCAN+rVV10": {"on_each_member's_sign": {"agree": 3, "disagree": 0}, "on_each_pair's_order": {"agree": 3, "disagree": 0}, "mean_difference": 1.33, "mean_absolute_difference_as_percent_of_the_mean_size": 5.5, "mean_absolute_difference_in_changes_between_members_as_percent_of_their_mean_size": 16.3}, "LDA against r²SCAN+rVV10": {"on_each_member's_sign": {"agree": 3, "disagree": 0}, "on_each_pair's_order": {"agree": 3, "disagree": 0}, "mean_difference": 1.37, "mean_absolute_difference_as_percent_of_the_mean_size": 5.6, "mean_absolute_difference_in_changes_between_members_as_percent_of_their_mean_size": 58.1}, "HSE06 against r²SCAN+rVV10": {"on_each_member's_sign": {"agree": 3, "disagree": 0}, "on_each_pair's_order": {"agree": 3, "disagree": 0}, "mean_difference": -0.433, "mean_absolute_difference_as_percent_of_the_mean_size": 1.8, "mean_absolute_difference_in_changes_between_members_as_percent_of_their_mean_size": 18.6}}}, {"quantity": "the polar phase's e33, in C/m²", "methods_and_checks": ["DFT, for one domain at 0 K, from structures that the learned potential PET-MAD proposed. Each functional has its own relaxations. Signs are for an axis along the polarisation, as counted from the fluorite structure. This quantity wasn't checked against measurements in HfO2 or ZrO2."], "members": [{"member": "Hf0.5Zr0.5O2", "r²SCAN": -0.62, "PBEsol": -0.68, "LDA": -0.87, "HSE06": -0.54}, {"member": "HfO2", "r²SCAN": -0.74, "PBEsol": -0.68, "LDA": -0.85, "HSE06": -0.69}, {"member": "ZrO2", "note": "Its own record lists a doubt. Of two searches for the stress-free polar phase, before any neutral vacancy was added, the less distorted cell was kept, which lay 16% of the way to another phase or variant. The other, at 28%, was 18 meV per formula unit lower in r²SCAN+rVV10.", "r²SCAN": -0.91, "PBEsol": -1.03, "LDA": -1.02}]}, {"quantity": "the polar phase's d33 with its plane clamped, in pm/V", "methods_and_checks": ["DFT, for one domain at 0 K, from structures that the learned potential PET-MAD proposed. Each functional has its own relaxations. Signs are for an axis along the polarisation, as counted from the fluorite structure. This quantity wasn't checked against measurements in HfO2 or ZrO2."], "members": [{"member": "Hf0.5Zr0.5O2", "r²SCAN": -1.47, "PBEsol": -1.67, "LDA": -2.14, "HSE06": -1.2}, {"member": "HfO2", "r²SCAN": -1.79, "PBEsol": -1.49, "LDA": -1.99, "HSE06": -1.6}, {"member": "ZrO2", "note": "Its own record lists a doubt. Of two searches for the stress-free polar phase, before any neutral vacancy was added, the less distorted cell was kept, which lay 16% of the way to another phase or variant. The other, at 28%, was 18 meV per formula unit lower in r²SCAN+rVV10.", "r²SCAN": -2.42, "PBEsol": -2.84, "LDA": -2.61, "HSE06": -2.08}]}, {"quantity": "the tetragonal phase's mean static permittivity", "methods_and_checks": ["DFT, for one domain at 0 K, from structures that the learned potential PET-MAD proposed. Each functional has its own relaxations. Against measurements, the static permittivity of stress-free cells in r²SCAN+rVV10 had errors of −31 to +145% (8 values) in HfO2 and its alloys and −11 to +27% (6 values) in ZrO2 and its alloys."], "members": [{"member": "Hf0.5Zr0.5O2", "note": "In r²SCAN+rVV10 it's nearer to the cubic phase than to the tetragonal one. In every method the tetragonal cell has distorted with the cell's own period, and only 62% of the Hf and Zr that could have eight bonds keep them. That can halve its permittivity.", "r²SCAN+rVV10": 29.8, "r²SCAN": 33.5, "PBEsol": 32.0, "LDA": 28.2, "HSE06": 30.2}, {"member": "HfO2", "note": "In every method the tetragonal cell has distorted with the cell's own period, and only 33 to 67% of the Hf and Zr that could have eight bonds keep them. That can halve its permittivity. In r²SCAN+rVV10 the tetragonal cell would deform if it were wholly free, so its permittivity is only that of a held cell. The other methods weren't tested for that.", "PBEsol": 35.6, "LDA": 32.3, "HSE06": 37.6}, {"member": "ZrO2", "note": "In r²SCAN and HSE06 the tetragonal cell has distorted with the cell's own period, and only 71 to 76% of the Hf and Zr that could have eight bonds keep them. That can halve its permittivity.", "r²SCAN+rVV10": 35.8, "r²SCAN": 36.1, "PBEsol": 37.9, "LDA": 33.4, "HSE06": 34.5}]}, {"quantity": "the monoclinic phase's mean static permittivity", "methods_and_checks": ["DFT, for one domain at 0 K, from structures that the learned potential PET-MAD proposed. Each functional has its own relaxations. Against measurements, the static permittivity of stress-free cells in r²SCAN+rVV10 had errors of −31 to +145% (8 values) in HfO2 and its alloys and −11 to +27% (6 values) in ZrO2 and its alloys."], "members": [{"member": "Hf0.5Zr0.5O2", "r²SCAN+rVV10": 18.3, "r²SCAN": 18.8, "PBEsol": 19.2, "LDA": 18.2, "HSE06": 18.1}, {"member": "HfO2", "r²SCAN+rVV10": 17.2, "r²SCAN": 17.7, "PBEsol": 18.2, "LDA": 17.3, "HSE06": 17.0}, {"member": "ZrO2", "r²SCAN+rVV10": 19.5, "r²SCAN": 20.0, "PBEsol": 20.4, "LDA": 19.1, "HSE06": 19.3}], "agreement": {"margin": 0.2, "all methods": {"on_each_member's_sign": {"agree": 3, "disagree": 0}, "on_each_pair's_order": {"agree": 3, "disagree": 0}}, "r²SCAN against r²SCAN+rVV10": {"on_each_member's_sign": {"agree": 3, "disagree": 0}, "on_each_pair's_order": {"agree": 3, "disagree": 0}, "mean_difference": 0.5, "mean_absolute_difference_as_percent_of_the_mean_size": 2.7, "mean_absolute_difference_in_changes_between_members_as_percent_of_their_mean_size": 0.0}, "PBEsol against r²SCAN+rVV10": {"on_each_member's_sign": {"agree": 3, "disagree": 0}, "on_each_pair's_order": {"agree": 3, "disagree": 0}, "mean_difference": 0.933, "mean_absolute_difference_as_percent_of_the_mean_size": 5.1, "mean_absolute_difference_in_changes_between_members_as_percent_of_their_mean_size": 4.3}, "LDA against r²SCAN+rVV10": {"on_each_member's_sign": {"agree": 3, "disagree": 0}, "on_each_pair's_order": {"agree": 3, "disagree": 0}, "mean_difference": -0.133, "mean_absolute_difference_as_percent_of_the_mean_size": 1.1, "mean_absolute_difference_in_changes_between_members_as_percent_of_their_mean_size": 21.7}, "HSE06 against r²SCAN+rVV10": {"on_each_member's_sign": {"agree": 3, "disagree": 0}, "on_each_pair's_order": {"agree": 3, "disagree": 0}, "mean_difference": -0.2, "mean_absolute_difference_as_percent_of_the_mean_size": 1.1, "mean_absolute_difference_in_changes_between_members_as_percent_of_their_mean_size": 0.0}}}]}